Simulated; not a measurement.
{"formula": "BeGeN2", "space_group": "Pna2_1", "property": "self-trapping of a carrier as a small polaron", "of": {"carrier": "hole"}, "method": {"name": "r²SCAN supercell at one k-point, searched from several distortions in PBEsol, with the carrier's self-interaction avoided by taking its energy from an orbital of the distorted, neutral cell and its forces from a run with a twentieth of it", "program": "VASP 6.6.1, with our DFT code for the permittivities", "known_error": "In 34 cases in oxides and halides, of which only three were free holes, it agreed with measurement on whether a carrier traps itself."}, "notes": ["A starting distortion around a single atom was calculated for N, and for no other element.", "The remaining notes are on the crystal's structure and ground state.", "The gap in r²SCAN is typically 20 to 30% too narrow, by our tests."], "values": {"trapping_energy_eV": 0.0}, "structure": {"cell": {"a": 5.144, "b": 5.906, "c": 4.838}, "sites": [["Be", "4a", 0.0803, 0.1251, 0], ["Ge", "4a", 0.09, 0.6246, -0.0002], ["N", "4a", 0.0739, 0.1171, 0.366], ["N", "4a", 0.0892, 0.6326, 0.3856]], "relaxed_in": "r²SCAN", "starting_structure": "a calculated one from the Materials Project"}, "ground_state": {"method": "r²SCAN", "program": "our DFT code", "energy_above_hull_meV_per_atom": 0, "magnetic_order": "none"}, "notes_on_the_results": {"notes": ["The supercell has 128 atoms, and its images lie 11.3 Å apart. In that cell, at one mean-value k-point, away from Γ, VASP relaxed two starting distortions with PBEsol, in which none bound the hole, and then the likeliest of them with r²SCAN. In r²SCAN, at that k-point, the undistorted cell's highest filled orbital is 84% on N and 13% on Ge, counting only what lies within spheres about the atoms.", "No self-trapped hole was found. From the likeliest starting structure it spread too far to count as localised in both functionals, even when the forces that it exerts on the atoms were artificially increased. So the trapping energy is given as 0. A large polaron, wider than the cell, isn't ruled out."]}, "run_times": {"this_property": ["Our DFT code, r²SCAN single point (16 atoms, 72 k-points): 6 s on 4 vCPUs (AMD EPYC).", "Our DFT code, r²SCAN DFPT Γ-point phonons, permittivity and Born charges with their ground state (16 atoms, 72 k-points, further k-points of its own for the field's response): 29 s on 16 vCPUs (AMD EPYC).", "pydefect, finite-size charge corrections, 3 runs: 3 to 4 s each on 4 vCPUs (AMD EPYC), summing to 10 s."]}}